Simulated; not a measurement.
{"formula": "RbGe2SiP3", "space_group": "Pmc2_1", "property": "electric field gradients and quadrupole couplings", "method": {"name": "r²SCAN+rVV10", "program": "dft", "known_error": "In our tests on 74 crystals, 83 quadrupole couplings of various elements lay typically 10% from the measured ones, and within 25% four times in five, though small ones can be far off."}, "notes": ["The gradients are for atoms at rest. Vzz is the tensor's principal value of largest size. A coupling is the size of eQVzz/h, for the isotope's tabulated quadrupole moment Q (Stone, IAEA, INDC(NDS)-0833, 2021). A site's number counts its element's sites in the structure's order."], "caution": "Some of these results are doubtful; see the notes after them.", "values": {"sites": {"Rb": {"Vzz_1e21_V_per_m2": -6.48, "asymmetry": 0.97, "Vzz_axis": "at 35° to its shortest bond (to P)", "isotope": "87Rb", "quadrupole_coupling_size_MHz": 20.9, "highest_NQR_line_MHz": 12.0}, "Ge1": {"Vzz_1e21_V_per_m2": -11.6, "asymmetry": 0.23, "isotope": "73Ge", "quadrupole_coupling_size_MHz": 54.8, "highest_NQR_line_MHz": 9.1}, "Ge2": {"Vzz_1e21_V_per_m2": -3.73, "asymmetry": 0.05, "isotope": "73Ge", "quadrupole_coupling_size_MHz": 17.7, "highest_NQR_line_MHz": 2.94}, "Si": {"Vzz_1e21_V_per_m2": -2.84, "asymmetry": 0.01}, "P1": {"Vzz_1e21_V_per_m2": -5.84, "asymmetry": 0.22}, "P2": {"Vzz_1e21_V_per_m2": -6.65, "asymmetry": 0.86}, "P3": {"Vzz_1e21_V_per_m2": -5.17, "asymmetry": 0.28}}}, "structure": {"cell": {"a": 3.613, "b": 9.416, "c": 10.627}, "sites": [["Rb", "2a", 0, 0.1079, 0], ["Ge", "2a", 0, 0.2592, 0.2973], ["Ge", "2b", 0.5, 0.35, 0.5886], ["Si", "2a", 0, 0.4891, 0.862], ["P", "2a", 0, 0.3064, 0.7218], ["P", "2b", 0.5, 0.1845, 0.4286], ["P", "2b", 0.5, 0.4291, 0.987]], "relaxed_in": "r²SCAN+rVV10", "starting_structure": "a calculated one, made by putting other elements into a structure from the Materials Project or the Crystallography Open Database and relaxing it with the learned potential PET-OMat"}, "ground_state": {"method": "r²SCAN+rVV10", "program": "dft", "energy_above_hull_meV_per_atom": 56, "magnetic_order": "none"}, "notes_on_the_results": {"notes": ["Where the asymmetry is near 1, Vzz's sign and axis say little.", "The remaining notes are on the crystal's structure and ground state.", "At its size, the gap in r²SCAN+rVV10 is typically 20 to 40% too narrow, by our tests, and can be under half the real one."]}, "run_times": {"this_property": ["r²SCAN+rVV10 single point with electric field gradients (14 atoms, 108 k-points): 48 s on 4 vCPUs (Intel Xeon)."]}}